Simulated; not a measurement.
{"formula": "CuCd2InS4", "space_group": "I-42m", "property": "shifts of the vibrations at Γ with pressure", "method": {"name": "harmonic modes at Γ, from force constants by perturbation theory in r²SCAN, in cells with 2% less and more volume, with the shape and atoms relaxed", "program": "The DFT code, with our own scripts for the modes and their slopes", "known_error": "In our tests on 14 insulators without moments, half of 62 measured slopes, all under 10 cm⁻¹ per GPa, were met within 0.4, and nine in ten within 1.1."}, "notes": ["A Grüneisen parameter is −d ln ν/d ln V, and a slope is that times the frequency over the bulk modulus, both at zero pressure and 0 K.", "In our tests, two codes' Grüneisen parameters differed by up to 0.15 for lines above 170 cm⁻¹, and mostly by up to 0.4 for those from 90 to 150, and none under 90 was compared. For a line near 90 cm⁻¹ that pressure softens fast, they were −5.9 and −4.4.", "Polar modes are taken at their transverse frequencies.", "The remaining notes are on the crystal's structure and ground state.", "r²SCAN puts Cu's and Ag's filled d levels too high, so such a compound's gap is typically 0.6 to 1.1 eV too narrow, and can close."], "values": {"highest_mode_slope_cm-1_per_GPa": 5.7, "highest_mode_gruneisen_parameter": 1.24, "least_gruneisen_parameter_of_modes_from_50_cm-1": -1.5, "modes": [{"frequency_cm-1": 62, "symmetry": "E", "allowed_in": "Raman and infrared", "gruneisen_parameter": -1.5, "slope_cm-1_per_GPa": -1.4, "kinetic_energy_and_motion": "Cd 43%, Cu 29%, In 16%"}, {"frequency_cm-1": 68, "symmetry": "B1", "allowed_in": "Raman", "gruneisen_parameter": -0.3, "slope_cm-1_per_GPa": -0.3, "kinetic_energy_and_motion": "Cd 90%"}, {"frequency_cm-1": 79, "symmetry": "E", "allowed_in": "Raman and infrared", "gruneisen_parameter": -0.4, "slope_cm-1_per_GPa": -0.5, "kinetic_energy_and_motion": "Cd 58%, In 22%"}, {"frequency_cm-1": 80, "symmetry": "B2", "allowed_in": "Raman and infrared", "gruneisen_parameter": 0.3, "slope_cm-1_per_GPa": 0.3, "kinetic_energy_and_motion": "Cu 55%, In 36%"}, {"frequency_cm-1": 135, "symmetry": "E", "allowed_in": "Raman and infrared", "gruneisen_parameter": 2.0, "slope_cm-1_per_GPa": 4.2, "kinetic_energy_and_motion": "Cu 45%, Cd 34%, In 19%"}, {"frequency_cm-1": 149, "symmetry": "B2", "allowed_in": "Raman and infrared", "gruneisen_parameter": 1.6, "slope_cm-1_per_GPa": 3.6, "kinetic_energy_and_motion": "Cd 40%, In 30%, Cu 27%"}, {"frequency_cm-1": 231, "symmetry": "B2", "allowed_in": "Raman and infrared", "gruneisen_parameter": 2.33, "slope_cm-1_per_GPa": 8.1, "kinetic_energy_and_motion": "S 76%, Cd 17%; stretches Cu–S"}, {"frequency_cm-1": 238, "symmetry": "E", "allowed_in": "Raman and infrared", "gruneisen_parameter": 1.72, "slope_cm-1_per_GPa": 6.2, "kinetic_energy_and_motion": "S 77%"}, {"frequency_cm-1": 271, "symmetry": "E", "allowed_in": "Raman and infrared", "gruneisen_parameter": 2.04, "slope_cm-1_per_GPa": 8.3, "kinetic_energy_and_motion": "S 88%; stretches Cu–S"}, {"frequency_cm-1": 273, "symmetry": "A2", "allowed_in": "neither Raman nor infrared", "gruneisen_parameter": 1.27, "slope_cm-1_per_GPa": 5.2, "kinetic_energy_and_motion": "S 100%"}, {"frequency_cm-1": 276, "symmetry": "A1", "allowed_in": "Raman", "gruneisen_parameter": 1.89, "slope_cm-1_per_GPa": 7.9, "kinetic_energy_and_motion": "S 100%; stretches Cu–S"}, {"frequency_cm-1": 298, "symmetry": "E", "allowed_in": "Raman and infrared", "gruneisen_parameter": 1.43, "slope_cm-1_per_GPa": 6.4, "kinetic_energy_and_motion": "S 85%"}, {"frequency_cm-1": 301, "symmetry": "B2", "allowed_in": "Raman and infrared", "gruneisen_parameter": 1.56, "slope_cm-1_per_GPa": 7.1, "kinetic_energy_and_motion": "S 88%"}, {"frequency_cm-1": 304, "symmetry": "B1", "allowed_in": "Raman", "gruneisen_parameter": 1.45, "slope_cm-1_per_GPa": 6.7, "kinetic_energy_and_motion": "S 90%"}, {"frequency_cm-1": 306, "symmetry": "A1", "allowed_in": "Raman", "gruneisen_parameter": 1.24, "slope_cm-1_per_GPa": 5.7, "kinetic_energy_and_motion": "S 100%"}], "bulk_modulus_GPa": 66, "percent_change_of_axes_for_1_percent_of_volume": {"a": 0.36, "c": 0.27}}, "structure": {"cell": {"a": 5.68, "c": 11.516}, "sites": [["Cu", "2a", 0, 0, 0], ["Cd", "4d", 0, 0.5, 0.25], ["In", "2b", 0, 0, 0.5], ["S", "8i", 0.2372, 0.2372, 0.1152]], "relaxed_in": "r²SCAN", "starting_structure": "a calculated one, made by putting other elements into a structure from the Materials Project or the Crystallography Open Database and relaxing it with the learned potential PET-OMat"}, "ground_state": {"method": "r²SCAN", "program": "dft", "energy_above_hull_meV_per_atom": 11, "magnetic_order": "none"}, "notes_on_the_results": {"notes": ["A separate calculation of its harmonic spectrum, by frozen waves, found no imaginary mode at its own wavevectors."]}, "run_times": {"this_property": ["r²SCAN relaxation in a fixed cell, 5 runs (8 atoms, 200 k-points): from 13 s (1 step) to 22 s (3 steps) on 4 vCPUs (AMD EPYC), summing to 87 s.", "r²SCAN DFPT Γ-point phonons with their ground state, 3 runs (8 atoms, 200 k-points): 28 to 35 s each on 16 vCPUs (AMD EPYC), summing to 95 s.", "Together these used 31 vCPU-minutes."]}}